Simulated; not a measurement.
{"formula": "Cs4La3NpS8", "space_group": "R-3m", "property": "refractive index and optical absorption", "method": {"name": "r²SCAN+rVV10 by independent particles, moved to HSE06's gap, without excitons, local fields, phonons or spin–orbit coupling", "program": "dft", "known_error": "We have no test on magnets, and in our tests on 54 other crystals with direct gaps over 1.2 eV, it missed the refractive index measured below the gap by 3% on average."}, "notes": ["Spin–orbit coupling, which is left out, splits a partly filled f shell, and may change the gap and this spectrum markedly.", "The onsets share the error of HSE06's gap. We have no test on such magnets, and in our tests on four magnetic dioxides of actinides HSE06 missed the measured gap by 0.3 eV on average.", "The remaining notes are on the crystal's structure and ground state.", "A partly filled 5f shell has several states in r²SCAN, and a calculation can end in one that is up to 0.1 eV per atom above the lowest, with another gap and another ranking of the magnetic orders.", "The ground state's moments on neptunium are the spins alone, without the orbital moments that spin–orbit coupling brings. The real moments on neptunium, and their order, may be quite different, or they may vanish.", "r²SCAN puts the filled 5f levels of neptunium too high and the empty ones too low, so the real gap may be much wider than r²SCAN's.", "With spin–orbit coupling a gap in r²SCAN+rVV10 is usually too narrow, so it needn't be nearer the real one than the gap without.", "r²SCAN+rVV10 can choose the wrong magnetic order, or give one to a crystal that really has none."], "caution": "The crystal's structure or ground state is in some doubt; see the notes after the results.", "structure": {"cell": {"a": 8.56, "c": 24.082}, "sites": [["Cs", "3a", 0, 0, 0], ["Cs", "9e", 0.5, 0, 0], ["La", "9d", 0.5, 0, 0.5], ["Np", "3b", 0, 0, 0.5], ["S", "6c", 0, 0, 0.2301], ["S", "18h", 0.1638, 0.8362, 0.5625]], "relaxed_in": "r²SCAN+rVV10", "starting_structure": "a calculated one from the Alexandria database"}, "values": {"refractive_index_at_long_wavelengths": 2.16, "electronic_permittivity": 4.67, "refractive_index_at_589_nm": 2.35, "refractive_index_at_589_nm_by_polarisation": {"across c": 2.44, "along c": 2.16}, "birefringence_at_long_wavelengths": 0.132, "birefringence_at_589_nm": 0.278, "abbe_number": null, "onset_of_direct_absorption_at_1_per_μm_eV": 2.0, "onset_above_band_gap_eV": 0.09, "onset_of_direct_absorption_at_10_per_μm_eV": 4.05, "direct_absorption_at_589_nm_per_μm": 1.9, "efficiency_of_an_ideal_solar_cell_0.5_μm_thick_by_direct_absorption_percent": 21.3}, "ground_state": {"method": "r²SCAN+rVV10", "program": "dft", "energy_above_hull_meV_per_atom": 2, "magnetic_order": "ferromagnetic", "kind_of_order_is_decided_in_this_method": false}, "notes_on_the_results": {"notes": ["Every transition is moved up by 0.93 eV, which makes the least direct gap 1.91 eV, as in HSE06. That is also its band gap. The calculated cell is nearly 4 copies of a smaller one, whose bands it folds together, so the least direct gap here may be an indirect gap of that smaller cell.", "The transition across r²SCAN+rVV10's least direct gap, at Γ in this cell's folded zone, is weak: its Kane energy 2|p|²/m is 0.25 eV, as a mean over polarisations (0.38 across c and 0.00 along c). That is summed over the 2 transitions within about 0.03 eV of the lowest. The first transition at that point whose mean Kane energy is 1 eV or more lies 1.73 eV higher.", "Some polarisation reaches 1 per μm at 1.96 eV, and at 3.50 eV all of them do, a spread of 1.53 eV. By axis, it is first reached at 1.96 eV across c and 3.50 eV along c. In between, the strongest absorption falls back to 1.9 per μm, at 3.35 eV.", "Up to 9 eV, the mean ε₂, smoothed by 0.1 eV, has peaks of 0.86 at 2.8 eV, 5.5 at 5.6 eV and 8.0 at 8.2 eV.", "Light of 589 nm lies above the direct gap, so the index there is the real part of a complex one, which we haven't tested and which can change fast with the wavelength. The mean index doesn't rise from 656 nm to 486, where it is 2.31 and 2.30, so it has no Abbe number.", "Sunlight (AM1.5G) offers 16.8 mA/cm² above the band gap of 1.91 eV, of which a film 500 nm thick on a mirror, with no reflection at its front, absorbs 14.4. With only the radiative loss of a perfect absorber with that gap, a film's efficiency would be 21.3%.", "In a magnet one shift for all transitions is crude, and those within an ion's own shell, which colour many such crystals, are missing. With Np, spin–orbit coupling could lower the edge by anything from almost nothing to about 1.2 eV, and no value from this spectrum is corrected for that. If p, d or f levels of Np form a band edge, spin–orbit coupling mixes them, which can brighten a weak or forbidden transition, though not one that parity forbids, and can shrink the spread between polarisations. r²SCAN+rVV10 misplaces the f levels of La and Np, so the transitions from or to them are unreliable.", "The remaining notes are on the crystal's structure and ground state.", "The magnetic order is undecided, since the lowest states are too close to rank with confidence.", "The gap depends on the order: in r²SCAN+rVV10 and on the same k-points, another state, with opposed spins and no net moment, has a gap that is 0.08 eV wider."]}, "run_times": {"this_property": ["HSE06 single point with band energies (16 atoms, 16 k-points, bands at 2 k-points, spin-polarised): 4.1 min on 16 vCPUs (Intel Xeon).", "HSE06 single point with band energies (16 atoms, 16 k-points, bands at 2 k-points, spin-polarised): 84 s on 32 vCPUs (AMD EPYC).", "PBEsol+U single point, 2 runs (16 atoms, 9 k-points, spin-polarised): 8 s to 2.1 min each on 4 vCPUs.", "PBEsol+U search for the lowest filling of the orbitals (16 atoms, 9 k-points, spin-polarised, light settings): 9 s on 4 vCPUs (AMD EPYC).", "r²SCAN+rVV10 single point with independent-particle optics, 2 runs (16 atoms, 256 k-points, spin-polarised): 2.6 min (1 k-point for the optics, 74 empty bands) and 30 min (137 empty bands, k·p interpolation between the k-points) on 16 vCPUs (Intel Xeon).", "Together these used 11 vCPU-hours."]}}